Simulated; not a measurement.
{"formula": "Yb2RuH6", "space_group": "Fm-3m", "property": "relaxed structure and formation energy", "method": {"name": "r²SCAN", "program": "dft", "known_error": "On compounds other than oxides and halides in our tests, it missed measured formation enthalpies by 0.06 eV per atom and volumes by 1.6% on average."}, "notes": ["A learned potential took the relaxation's first steps, and DFT finished it. No distortion of lower symmetry was looked for, except any that an order of spins or orbitals brings, so the crystal may be unstable against one.", "The hull is built from a list of measured and predicted phases of these elements, in the same method. Most of those were relaxed by a learned potential and then loosely by DFT, which in a few left the potential's cell as it was.", "In our tests the cohesive energies of 22 transition metals missed by 0.4 eV per atom on average, and a compound carries its elements' errors in proportion.", "The formation energy leaves out zero-point energy, which matters with so much hydrogen.", "The formation energy is relative to fcc Yb, hcp Ru and H₂ molecules.", "Our list of phases has no other structure of this formula, so none was compared.", "r²SCAN binds trivalent Yb too weakly, by about 0.6 eV for each Yb atom beyond its usual error, and divalent YbCl₂ by 0.4, in our tests against measurement."], "caution": "Some of these results are doubtful; see the notes after them.", "structure": {"cell": {"a": 7.127}, "sites": [["Yb", "8c", 0.25, 0.25, 0.25], ["Ru", "4a", 0, 0, 0], ["H", "24e", 0.2407, 0, 0]], "relaxed_in": "r²SCAN", "before_relaxation": {"source": "a calculated one from the Materials Project", "space_group": "Fm-3m", "cell": {"a": 7.096}, "sites": [["Yb", "8c", 0.25, 0.25, 0.25], ["Ru", "4a", 0, 0, 0], ["H", "24e", 0.2419, 0, 0]]}}, "values": {"formation_energy_eV_per_atom": -0.69, "energy_above_hull_meV_per_atom": 0, "cohesive_energy_eV_per_atom": 3.4, "band_gap_eV": 0.0, "states_at_fermi_level_per_eV_per_atom": 0.32, "unenhanced_sommerfeld_coefficient_mJ_per_K2_per_mol_of_atoms": 0.76, "density_g_per_cm3": 8.32, "volume_Å3_per_atom": 10.05, "magnetic_order": "none", "formation_energy_with_spin_orbit_eV_per_atom": -0.682, "band_gap_with_spin_orbit_eV": 0.0, "states_at_fermi_level_with_spin_orbit_per_eV_per_atom": null, "dimensions_of_bonding": 3, "is_polar": false, "nearest_neighbours_Å": {"Ru–H": 1.72, "Yb–H": 2.52}, "neighbours": {"Yb": "12 H at 2.52 Å, 4 Ru at 3.09 Å and 6 Yb at 3.56 Å [YbH₁₂ cuboctahedron]", "Ru": "6 H at 1.72 Å and 8 Yb at 3.09 Å [RuH₆ octahedron]", "H": "1 Ru at 1.72 Å and 4 Yb at 2.52 Å"}, "lowest_mixture_of_other_formulas": [{"formula": "Yb2H5", "space_group": "I4_1/amd", "share_of_atoms": 0.778, "formation_energy_eV_per_atom": -0.674, "structure_is_by_analogy": true}, {"formula": "H2", "share_of_atoms": 0.111}, {"formula": "Ru", "share_of_atoms": 0.111}], "energy_above_that_mixture_meV_per_atom": -166}, "measured": ["Measured: density 7.68 g/cm³ (H6RuSr2 type)."], "notes_on_the_results": {"notes": ["The values with spin–orbit coupling rest on a further run, with no atom moved. All the others leave it out. The states vary steeply with energy near the Fermi level, so their average can be far from the density at that level itself.", "The states at the Fermi level are averaged over about 0.1 eV. Its bands overlap so little that this average may be what gives it most of them, so they and the Sommerfeld coefficient are only rough.", "Through its 12 H, Yb shares faces with 6 Yb and 4 Ru, and corners with 12 Yb. Through its 6 H, Ru shares faces with 8 Yb.", "The relaxed crystal is itself among the listed phases, one from the Materials Project, and the Materials Project or the COD lists a sample in its space group.", "No lower state came from starting with parallel spins.", "Any gap is under 0.05 eV, as the valence and conduction bands touch or nearly do. They are at most 0.04 eV apart. r²SCAN puts ytterbium's filled 4f states too high, which often closes a gap. In that functional the crystal's electrons nearly fill whole bands, so the real one may well be a semiconductor."]}, "run_times": {"relaxation_and_ground_state": ["r²SCAN single point, 5 runs (9 atoms): from 4 s (7×7×7 k-mesh, light settings) to 15 s (7×7×7 k-mesh, spin-polarised, light settings) on 4 vCPUs (AMD EPYC), summing to 41 s.", "r²SCAN relaxation, 2 runs (9 atoms): 9 s (432 k-points, 2 steps) and 16 s (6×6×6 k-mesh, 6 steps) on 4 vCPUs (AMD EPYC).", "r²SCAN single point with band energies (9 atoms, 8×8×8 k-mesh, bands at 97 k-points): 9 s on 4 vCPUs (AMD EPYC).", "r²SCAN single point with density of states (9 atoms, 6×6×6 k-mesh, 12×12×12 k-mesh for the density of states): 7 s on 4 vCPUs (AMD EPYC).", "r²SCAN+SOC single point with density of states (9 atoms, 6×6×6 k-mesh, 12×12×12 k-mesh for the density of states): 11 s on 16 vCPUs (AMD EPYC).", "Together these used 8.4 vCPU-minutes."]}}